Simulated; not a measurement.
{"formula": "TaNb3", "space_group": "Fm-3m", "property": "relaxed structure and formation energy", "method": {"name": "r²SCAN", "program": "dft", "known_error": "On alloys and other crystals with few anions or none in our tests, it missed measured formation enthalpies by 0.05 eV per atom and volumes by 1.5% on average. Its competing phases and elements may have used any of our builds. Put on one zero, their energies agreed within 0.13 meV per atom in nine of ten, but about one magnetic run in fifty ended in another state."}, "notes": ["A learned potential took the relaxation's first steps, and DFT finished it. No distortion of lower symmetry was looked for, except any that an order of spins or orbitals brings, so the crystal may be unstable against one.", "The values with spin–orbit coupling rest on a further run, with no atom moved. All the others leave it out.", "The hull is built from a list of measured and predicted phases of these elements, in the same method. Most of those were relaxed by a learned potential and then loosely by DFT, which in a few left the potential's cell as it was.", "In our tests the cohesive energies of 22 transition metals missed by 0.4 eV per atom on average, and a compound carries its elements' errors in proportion.", "The states at the Fermi level are averaged over about 0.1 eV.", "A label such as Nb1 counts that element's sites, in the structure's order.", "The formation energy is relative to bcc Ta and bcc Nb.", "Our list of phases has no other structure of this formula, so none was compared."], "values": {"formation_energy_eV_per_atom": 0.003, "energy_above_hull_meV_per_atom": 7, "cohesive_energy_eV_per_atom": 6.81, "band_gap_eV": 0.0, "states_at_fermi_level_per_eV_per_atom": 1.38, "unenhanced_sommerfeld_coefficient_mJ_per_K2_per_mol_of_atoms": 3.24, "density_g_per_cm3": 10.58, "volume_Å3_per_atom": 18.04, "magnetic_order": "none", "formation_energy_with_spin_orbit_eV_per_atom": 0.002, "band_gap_with_spin_orbit_eV": 0.0, "states_at_fermi_level_with_spin_orbit_per_eV_per_atom": 1.39, "dimensions_of_bonding": 3, "is_polar": false, "nearest_neighbours_Å": {"Nb–Nb": 2.86, "Ta–Nb": 2.86}, "neighbours": {"Ta": "14 Nb (8 at 2.86 and 6 at 3.30 Å)", "Nb1": "8 Nb at 2.86 Å and 6 Ta at 3.30 Å", "Nb2": "10 Nb (4 at 2.86 and 6 at 3.30 Å) and 4 Ta at 2.86 Å"}, "lowest_mixture_of_other_formulas": [{"formula": "Ta3Nb13", "space_group": "Amm2", "share_of_atoms": 0.706, "formation_energy_eV_per_atom": -0.003, "structure_is_from": "Alexandria"}, {"formula": "Ta2Nb3", "space_group": "C2/m", "share_of_atoms": 0.294, "formation_energy_eV_per_atom": -0.005, "structure_is_by_analogy": true}], "energy_above_that_mixture_meV_per_atom": 7}, "structure": {"cell": {"a": 6.608}, "sites": [["Ta", "4a", 0, 0, 0], ["Nb", "4b", 0.5, 0.5, 0.5], ["Nb", "8c", 0.25, 0.25, 0.25]], "relaxed_in": "r²SCAN", "before_relaxation": {"source": "a calculated one from the Open Quantum Materials Database", "space_group": "Fm-3m", "cell": {"a": 6.63}, "sites": [["Ta", "4a", 0, 0, 0], ["Nb", "4b", 0.5, 0.5, 0.5], ["Nb", "8c", 0.25, 0.25, 0.25]]}}, "notes_on_the_results": {"notes": ["The relaxed crystal is itself among the listed phases, one from OQMD.", "No lower state came from starting with parallel or opposed spins. The first, coarse run had moments, which died in the relaxation."]}, "run_times": {"relaxation_and_ground_state": ["The learned potential PET-MAD, first guess at the structure, which DFT may not use (4 atoms): 12 s on 4 vCPUs (AMD EPYC).", "r²SCAN single point, 16 runs: from 3 s (4 atoms, 432 k-points, light settings) to 10 s (8 atoms, 256 k-points, spin-polarised, light settings) on 4 vCPUs (AMD EPYC), summing to 83 s.", "r²SCAN relaxation, 3 runs (4 atoms, 4 steps): from 6 s (8×8×8 k-mesh, spin-polarised) to 7 s (14×14×14 k-mesh) on 4 vCPUs (AMD EPYC), summing to 20 s.", "r²SCAN single point with band energies (4 atoms, 9×9×9 k-mesh, bands at 108 k-points): 5 s on 4 vCPUs (AMD EPYC).", "r²SCAN single point with density of states (4 atoms, 12×12×12 k-mesh): 6 s on 4 vCPUs (AMD EPYC).", "r²SCAN+SOC single point with density of states (4 atoms, 12×12×12 k-mesh): 18 s on 4 vCPUs (Intel Xeon 6975P-C).", "Together these used 9.6 vCPU-minutes."]}}